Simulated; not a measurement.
{"formula": "C4H6CuN3", "space_group": "I-42d", "property": "effective masses", "method": {"name": "r²SCAN+rVV10 without spin–orbit coupling or phonons, as the bare bands' conductivity masses, averaged over each edge's carriers at 300 K", "program": "The DFT code and BoltzTraP2 26.3.1", "known_error": "We have no test on bands as narrow as its holes', whose masses depend strongly on the functional, and whose real carriers often hop as small polarons, while in our tests the electrons' masses of 12 semiconductors were 8% off HSE06's."}, "notes": ["A carrier's mass is the harmonic mean over directions.", "The distance to the next band is the least at one k-point, among the states within 0.1 eV of the edge.", "Spin–orbit coupling splits a degenerate valence top, and can make the holes' density-of-states mass lighter.", "Coordinates of k are in the reciprocal axes of the conventional cell.", "The remaining notes are on the crystal's structure and ground state.", "The gap in r²SCAN+rVV10 is typically 20 to 30% too narrow, by our tests."], "caution": "The crystal's structure or ground state is in some doubt; see the notes after the results.", "values": {"electron_mass_mₑ": 2.8, "electron_masses_by_direction_mₑ": {"in the ab plane": 4.8, "along c": 1.6}, "electron_density_of_states_mass_mₑ": 5.6, "effective_density_of_conduction_states_at_300_K_per_cm3": 3.3e+20, "conduction_bottom_at": "near k = (1, 0, 0.42)", "distance_to_the_next_conduction_band_eV": 0.04, "hole_mass_mₑ": 8.0, "hole_masses_by_direction_mₑ": {"in the ab plane": 42, "along c": 3.1}, "hole_density_of_states_mass_mₑ": 11, "effective_density_of_valence_states_at_300_K_per_cm3": 9.8e+20, "valence_top_at": "Γ", "distance_to_the_next_valence_band_eV": 0.0}, "structure": {"cell": {"a": 13.656, "c": 5.236}, "sites": [["Cu", "8d", 0.178, 0.25, 0.125], ["C", "16e", 0.0032, 0.6396, 0.5004], ["C", "16e", 0.0353, 0.7033, 0.2876], ["N", "8d", 0.0258, 0.25, 0.125], ["N", "16e", 0.1288, 0.7201, 0.231], ["H", "16e", 0.0249, 0.0699, 0.8209], ["H", "16e", 0.0566, 0.1733, 0.6428], ["H", "16e", 0.0642, 0.6253, 0.629]], "relaxed_in": "r²SCAN+rVV10", "starting_structure": "a measured one from the Crystallography Open Database"}, "ground_state": {"method": "r²SCAN+rVV10", "program": "dft", "energy_above_hull_meV_per_atom": 149, "magnetic_order": "none"}, "notes_on_the_results": {"notes": ["Two bands meet at the valence top.", "The remaining notes are on the crystal's structure and ground state.", "Its volume ends 6% smaller than in the measured structure from which it began."]}, "run_times": {"this_property": ["r²SCAN+rVV10 single point with band energies, 7 runs (56 atoms, 24 k-points): from 9 s (bands at 2 k-points) to 1.9 min (bands at 320 k-points) on 16 vCPUs (AMD EPYC), summing to 6.2 min.", "BoltzTraP2, band interpolation and Boltzmann transport (56 atoms, 7 bands, 207 irreducible k-points): 14 s on 4 vCPUs (AMD EPYC).", "Together these used 1.7 vCPU-hours."]}}